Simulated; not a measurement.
{"formula": "SrCa2Cu", "space_group": "Cmcm", "property": "optical response and colour of a metal", "method": {"name": "r²SCAN", "program": "dft", "known_error": "In our tests on 21 metals, its reflectance near 633 nm missed the measured one by 4 percentage points in the median, but by 19 to 28 in copper, TiN and AuAl₂, and in an earlier test by 38 in VN."}, "notes": ["The spectrum is that of independent particles, without local fields or spin–orbit coupling. The free electrons' damping isn't calculated, but taken as 0.1 eV. The transitions between bands are smeared by 0.1 eV, and their lifetimes, which would smooth peaks and dips, are left out.", "A reflectance is a flat surface's at normal incidence, and the colour is that of its mirror reflection in daylight. They and ε are means over polarisations. The film is free-standing and has that mean ε, and the sunlight is AM1.5G. The sphere is far smaller than the wavelength, and a value for a range is a mean over photon energy.", "r²SCAN puts the filled d bands of Cu too high, so any transitions from them begin too low, in a true metal by some tenths of an eV. Local fields would change ε most for light polarised perpendicular to its layers.", "The lowest plasmon is taken as the first energy at which ε₁ rises through zero with an ε₂ under 2, or under 5 if that zero is sharp. The strongest peak of energy loss can lie far higher."], "values": {"unscreened_plasma_energy_of_free_electrons_eV": 3.46, "least_unscreened_plasma_energy_over_polarisations_eV": 2.93, "polarisation_of_plasmon_and_onset": "along c", "lowest_plasmon_eV": 5.51, "interband_onset_eV": null, "reflectance_percent": {"450 nm": 57, "550 nm": 73, "633 nm": 74, "650 nm": 73}, "permittivity_at_633_nm": {"ε1": -9.9, "ε2": 6.2}, "interband_ε2": {"0.5 eV": 70, "0.75 eV": 47, "1 eV": 24, "1.25 eV": 13, "1.5 eV": 10, "2 eV": 5.6, "3 eV": 2.8, "5 eV": 2.2}, "plasmonic_quality_−ε1/ε2_at_633_nm": 1.6, "colour_CIELAB": {"L*": 88, "a*": -4, "b*": 13, "C*": 13}, "sunlight_absorbed_by_an_opaque_piece_percent": 28, "daylight_through_a_10_nm_film_percent": 59, "width_of_hyperbolic_range_eV": 0.0, "absorption_of_a_small_sphere_in_water_um2_per_um3": {"400 to 700 nm": 63, "700 to 1350 nm": 6.2}, "mean_interband_ε2_from_800_to_2500_nm": 29}, "structure": {"cell": {"a": 4.144, "b": 13.435, "c": 10.193}, "sites": [["Sr", "4c", 0, 0.0786, 0.25], ["Ca", "8f", 0, 0.3511, 0.0697], ["Cu", "4c", 0, 0.7566, 0.25]], "relaxed_in": "r²SCAN", "starting_structure": "a calculated one from the Alexandria database"}, "ground_state": {"method": "r²SCAN", "program": "dft", "energy_above_hull_meV_per_atom": 61, "magnetic_order": "none"}, "notes_on_the_results": {"notes": ["The free electrons' plasma energy is 3.46 eV (2.9 along a, 3.5 along b and 3.9 along c). The plasmon is given for light polarised along c, where the crystal conducts best. With the transitions between bands, the lowest plasmon lies at 5.51 eV, where that polarisation's ε₁ rises through zero and ε₂, with the free electrons' part, is 1.9. By axis, the lowest plasmons are: none under 8 eV along a, none under 8 eV (a zero at 4.62 eV is too damped) along b and 5.51 eV along c.", "Up to 8 eV, the mean ε₂ of the transitions between bands has a local peak of 2.9 at 3.2 eV. For light polarised along c, the ε₂ of the transitions between bands is already over 1 at 0.3 eV, the lowest energy that is looked at, so no onset is given. A clear window, in which it stays under 1 just above the plasmon, is looked for only where the plasmon lies under 5 eV.", "At 633 nm, depending on the polarisation, it reflects 76% along a, 72% along b and 74% along c, a contrast of 4 points.", "Between 0.5 and 5 eV, a small sphere of it in water absorbs with its most prominent peak at 2.72 eV, where its cross-section for each volume is 119 μm² per μm³ and ε is −3.7 + 2.1i for the polarisation that absorbs most. The sphere's plasmon needs ε₁ near −3.5 and a small ε₂.", "From 5.20 eV to 5.96 eV, ε₁ is negative for one polarisation and positive for another, and that is the widest of several such stretches. But to count as hyperbolic it has to be larger in size than ε₂ in both, and no such range is 0.05 eV wide. Within that stretch it comes nearest at 5.52 eV, where ε is −0.62 + 1.9i along a, 0.28 + 2.3i along b and 0.01 + 1.9i along c."]}, "run_times": {"this_property": ["r²SCAN single point with independent-particle optics (8 atoms, 288 k-points, 144-point k-mesh for the optics, 156 bands, k·p interpolation between the k-points): 3.6 min on 4 vCPUs (Intel Xeon)."]}}